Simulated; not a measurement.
{"formula": "InP", "space_group": "F-43m", "property": "point defect", "of": {"defect": "Ca on In's site"}, "method": {"name": "HSE06 supercell at one k-point, with the atoms relaxed from where r²SCAN+rVV10 left them after a search in PBEsol, and corrected for its size, with r²SCAN+rVV10's changes of energy in a larger supercell of 128 atoms", "program": "VASP 6.6.1, with our DFT code for the band gap and the permittivities, and pydefect 0.10.1 for the correction", "known_error": "Only two deep acceptors' levels were checked, which were 0.06 and 0.13 eV deeper than measured; those tests had no larger supercell and no relaxation in the hybrid. This method failed a later check on impurities of many sorts, though it would have passed without the cases in Ge. It missed 11 of 52 measured levels, and we allowed at most a fifth. With each missed one put at a band edge, it was off by 17% of the gap on average, and a guess of mid-gap by 24%. That leaves out 54 more, which it hadn't settled or hadn't been run for. Of the 33 in hosts other than Ge it missed 2, and was off by 9%, against that guess's 24%."}, "notes": ["Charges from +3 to −1 were calculated, in a supercell of 54 atoms whose images lie 12.5 Å apart. There, at one mean-value k-point, away from Γ, VASP relaxed 18 defect structures with PBEsol, and then, with r²SCAN+rVV10, the best at each charge that the defect held. A relaxation stops, often at its first step in the second functional, once it is predicted to gain under 4 meV more in the first or 8 meV in the second, and that gain is counted. One that runs out of steps may have up to 50 meV left. The size correction (after Kumagai and Oba) uses a static permittivity of 12.5.", "Only the nearest neighbours are listed, so longer bonds may be left out."], "caution": "Some of these results are doubtful; see the notes after them.", "structure": {"cell": {"a": 5.886}, "sites": [["In", "4a", 0, 0, 0], ["P", "4c", 0.25, 0.25, 0.25]], "relaxed_in": "r²SCAN+rVV10", "starting_structure": "a measured one from the Crystallography Open Database"}, "values": {"host_band_gap_eV": 1.42}, "ground_state": {"method": "r²SCAN+rVV10", "program": "our DFT code", "energy_above_hull_meV_per_atom": 0, "magnetic_order": "none"}, "notes_on_the_results": {"notes": ["VASP then relaxed the perfect cell and six of the defect's structures in HSE06, on the same lattice but without dispersion forces. The perfect cell's atoms hardly moved. The valence-band top is the perfect cell's highest level, moved by r²SCAN's step from its k-point to the true top, and the gap of 1.4 eV is HSE06's by our DFT code.", "A carrier is widely spread in the hybrid. In so small a cell its exchange with itself and the size correction then make its level too deep, so that isn't settled. In our tests such acceptors came out 0.15 to 0.35 eV deeper than measured.", "With r²SCAN+rVV10, VASP also relaxed the states that are stable or nearly so in a larger supercell, of 128 atoms whose images lie 16.6 Å apart, and corrected them likewise. That changed their energies by −0.02 eV at 0 and −0.06 eV at −1. HSE06 wasn't run in that cell, and its energies at those charges are given the same changes. A still larger cell might move a level by up to as much again, either way.", "As the Fermi level rises through the gap, the defect's charge goes from 0 to −1. (0/−1) isn't settled, and came out 0.19 eV above the valence-band top and 1.22 eV below the conduction-band bottom. No positive state was found to be stable in the gap (though the crossing (+2/0) lies only 0.38 eV inside the valence band).", "Counting from the valence-band top, the study from r²SCAN+rVV10's energies, in the same gap, has (0/−1) at 0.09 eV.", "At a charge of −1, it has 4 P at 2.68 to 2.72 Å, where In had 4 P at 2.55 Å. At a charge of 0, with one unpaired electron and 58% of the atoms' spin on three P, it has 4 P at 2.71 to 2.74 Å, where In had 4 P at 2.55 Å, and lies 0.4 Å off the site.", "At a charge of +1 it can rearrange, but the best such structure that was found misses being stable by 0.77 eV where it comes nearest: it has 4 P at 2.65 to 2.83 Å, where In had 4 P at 2.55 Å, and lies 1.3 Å off the site, and one P atom has moved 1.4 Å towards the defect's site, and two P have formed a bond of 2.28 Å.", "The defect's own relaxation in HSE06 gained 0.03 eV at +3, 0.06 eV at +2, 0.04 eV at +1, 0.01 eV at 0 and 0.00 eV at −1. At a charge of 0 a carrier has a wide orbital, which in so small a cell gains up to 0.10 eV too much by exchange with itself, so it may be bound that much less.", "The following capture's numbers are only for information, and aren't settled, since its level isn't. At a charge of 0 the defect can capture an electron from the conduction-band bottom, which frees 1.22 eV. The atoms then move, by 3.9 amu^½ Å in mass-weighted distance, and give 0.20 eV to phonons, so the emission peaks at 1.02 eV. Of that relaxation, 0.03 eV is the correction for the cell's size, mostly for the ions' polarisation beyond it. The motion and its forces are only those within the cell. By the forces that set off that motion, the phonons' mean energy is 19 meV, and so the Huang–Rhys factor is 11. That makes the band 0.15 eV wide at half its height in the cold, and 0.25 eV at 300 K. The two states' parabolas cross 1.3 eV up, which is the classical barrier to capture without light. Any error in HSE06's gap passes into these energies.", "The functionals r²SCAN+rVV10, HSE06 and DD-RSH-CAM agree that this defect can turn negative (an acceptor level), and that it is stable at a charge of 0 and −1. A level counts here however deep it is, and needn't dope the crystal. No level has a value in two of them. These results aren't independent: each hybrid starts from r²SCAN+rVV10's structures and spins and tries no other charge, and r²SCAN+rVV10 takes HSE06's band edges.", "Across a series of dopants on In's site in this crystal, r²SCAN+rVV10, HSE06 and DD-RSH-CAM mostly agree on the trend of the levels that all three give as values. Among 12 dopants, 31 pairs of those levels have the same charges and lie at least 5% of the gap apart in some functional, and all three put 28 of these pairs in the same order. That leaves out any level that one of them doesn't settle, on which they may agree less. On whether a dopant can turn positive, negative, both or neither anywhere in the gap, they agree for 19 of the 21 whose stable charges all three give.", "The remaining notes are on the crystal's structure and ground state.", "At its size, the gap in r²SCAN+rVV10 is typically 20 to 40% too narrow, by our tests, and can be under half the real one."]}, "run_times": {"this_property": ["Our DFT code, r²SCAN single point, 2 runs (2 atoms): 2 s (6×6×6 k-mesh) and 3 s (9×9×9 k-mesh) on 4 vCPUs (Intel Xeon).", "Our DFT code, r²SCAN single point with band energies, 3 runs (2 atoms): from 4 s (7×7×7 k-mesh, bands at 4 k-points) to 7 s (6×6×6 k-mesh, bands at 45 k-points) on 4 vCPUs, summing to 17 s.", "Our DFT code, HSE06 single point with band energies (2 atoms, 7×7×7 k-mesh, bands at 2 k-points): 11 s on 16 vCPUs (AMD EPYC).", "Our DFT code, r²SCAN DFPT Γ-point phonons, permittivity and Born charges with their ground state (2 atoms, 432 k-points, 2,000-point k-mesh for the density and further k-points of its own for the field's response): 14 s on 4 vCPUs (AMD EPYC).", "pydefect, finite-size charge corrections, 34 runs: 1 to 5 s each on 4 vCPUs, summing to 74 s.", "Its runs, timed or not, include those on the perfect crystal, and the semilocal search for the defect's structures."]}}